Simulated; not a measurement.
{"formula": "CaAg4Sb2", "space_group": "R-3m", "property": "surface energy and work function", "of": {"face": "(1 0 -1 1)", "termination": "half a plane of Ca, with Ag at 0.58 Å beneath it as cut"}, "method": {"name": "r²SCAN on a slab", "program": "dft", "known_error": "In our r²SCAN tests, work functions were 0.2 eV too low on average and up to 0.7 (37 faces of 16 crystals), and five elements' mean surface energies within 21% of measurement; compounds' are untested."}, "notes": ["The surface stress is rough: in our test on one face of a metal, it went from 0.8 to 1.9 N/m with the mesh and the thickness.", "The cut leaves half of one plane on each side, and a face that ends in a whole plane can have very different values.", "The cut breaks 15.4 Ag–Sb (2.80 to 3.20 Å), 10.3 Ag–Ag (2.91 to 2.96 Å), 10.3 Ca–Ag (3.48 to 3.67 Å) and 7.7 Ca–Sb (3.26 Å) bonds per nm², for the two new faces together.", "The slab is bare and stoichiometric. A learned potential (PET-OMat) chose its cut and starting positions, from which r²SCAN relaxed it, with its middle held. A reconstruction may have been missed, and no other thickness was tried.", "The values leave out spin–orbit coupling."], "values": {"surface_energy_J_per_m2": 0.85, "work_function_eV": 3.64, "tensile_surface_stress_averaged_over_directions_N_per_m": 0.1, "outer_atoms_move_out_from_slab_middle_A": {"Ca": -0.35}}, "structure": {"cell": {"a": 4.72, "c": 24.356}, "sites": [["Ca", "3a", 0, 0, 0], ["Ag", "6c", 0, 0, 0.1429], ["Ag", "6c", 0, 0, 0.4342], ["Sb", "6c", 0, 0, 0.2596]], "relaxed_in": "r²SCAN", "starting_structure": "a guess, made by putting other elements into another crystal's structure, and relaxing or resizing it with learned potentials", "slab": {"atoms": 56, "thickness_A": 16.1, "surface_cell": {"a": 8.56, "b": 9.44, "gamma": 74.0}}}, "ground_state": {"method": "r²SCAN", "program": "dft", "energy_above_hull_meV_per_atom": 22, "magnetic_order": "none"}, "notes_on_the_results": {"notes": ["Another cut of this face gives 0.78 J/m², as the mean of its two sides.", "Another cut of this face gives 0.75 J/m², as the mean of its two sides."]}, "run_times": {"this_property": ["The learned potential PET-OMat, first guess at the structure, which DFT may not use (7 atoms): 6 s on 4 vCPUs (AMD EPYC).", "The learned potential PET-OMat, screening and relaxations of candidate slabs, 3 runs (at most 112 atoms): from 36 s (1 face) to 5.2 min (14 faces) on 16 vCPUs (AMD EPYC), summing to 6.8 min.", "r²SCAN relaxation in a fixed cell, 6 runs (cell with vacuum): from 11 s (14 atoms, 64 k-points, 5 steps) to 4.2 min (56 atoms, 20 k-points, 8 steps) on 16 vCPUs, summing to 11 min.", "r²SCAN single point, 7 runs: from 44 s (14 atoms, 714 k-points) to 3.2 min (56 atoms, 42 k-points, cell with vacuum) on 16 vCPUs, summing to 11 min.", "r²SCAN single point, 4 runs: from 41 s (14 atoms, 144 k-points, cell with vacuum) to 2.4 min (7 atoms, 1,440 k-points) on 4 vCPUs (Intel Xeon), summing to 6.5 min.", "Together these used 8.2 vCPU-hours.", "These runs were for 6 cuts of its faces together."]}}